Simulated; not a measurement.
{"formula": "CaSiO3", "space_group": "P2_1/c", "property": "point defect", "of": {"defect": "interstitial O"}, "method": {"name": "DD-RSH-CAM supercell at one k-point, with the atoms held where r²SCAN left them after a search in PBEsol, and corrected for its size", "program": "VASP 6.6.1, with our DFT code for the band gap and the permittivities, and pydefect 0.10.1 for the correction", "known_error": "This sort of defect wasn't checked systematically, but donors' levels deeper than 0.1 eV were 0.4 eV from measured ones on average, and anion vacancies' 0.2 eV."}, "notes": ["Charges from +2 to −2 were calculated, in a supercell of 120 atoms whose images lie 10.2 Å apart. There, at one mean-value k-point, away from Γ, VASP relaxed 17 defect structures with PBEsol, and then, with r²SCAN, the best at each charge that the defect held. A relaxation stops, often at its first step in the second functional, once it is predicted to gain under 4 meV more in the first or 8 meV in the second, and that gain is counted. One that runs out of steps may have up to 50 meV left. The size correction (after Kumagai and Oba) uses a static permittivity of 6.8 to 7.3 by axis.", "Each charge's spin was chosen at a k-point that splits degenerate levels, and in PBEsol unless another came close there, so a higher one may be the true one. Only its likeliest places were calculated, so a lower one may have been missed. Only the nearest neighbours are listed, so longer bonds may be left out.", "The remaining notes are on the crystal's structure and ground state.", "The gap in r²SCAN is typically 20 to 30% too narrow, by our tests."], "caution": "Some of these results are doubtful; see the notes after them.", "structure": {"cell": {"a": 7.075, "b": 7.32, "c": 15.417, "beta": 95.51}, "sites": [["Ca", "4e", 0.0289, 0.1246, 0.2527], ["Ca", "4e", 0.2601, 0.6266, 0.5998], ["Ca", "4e", 0.2632, 0.1218, 0.602], ["Si", "4e", 0.2306, 0.1584, 0.9075], ["Si", "4e", 0.2306, 0.5924, 0.9076], ["Si", "4e", 0.4434, 0.6238, 0.3015], ["O", "4e", 0.0346, 0.6392, 0.8494], ["O", "4e", 0.0358, 0.1124, 0.8479], ["O", "4e", 0.2337, 0.1223, 0.0092], ["O", "4e", 0.2369, 0.6278, 0.0099], ["O", "4e", 0.2725, 0.1242, 0.39], ["O", "4e", 0.2997, 0.6238, 0.2144], ["O", "4e", 0.3299, 0.1253, 0.201], ["O", "4e", 0.4063, 0.6967, 0.8644], ["O", "4e", 0.4076, 0.0556, 0.8642]], "relaxed_in": "r²SCAN", "starting_structure": "a measured one from the Crystallography Open Database"}, "values": {"host_band_gap_eV": 9.12, "stable_charges": [2, 1, 0, -1, -2], "transition_levels": [{"charges": "+2/+1", "above_valence_band_eV": 1.91, "below_conduction_band_eV": 7.21}, {"charges": "+1/0", "above_valence_band_eV": 3.03, "below_conduction_band_eV": 6.09}, {"charges": "0/-1", "above_valence_band_eV": 4.92, "below_conduction_band_eV": 4.2}, {"charges": "-1/-2", "above_valence_band_eV": 5.41, "below_conduction_band_eV": 3.71}]}, "ground_state": {"method": "r²SCAN", "program": "our DFT code", "energy_above_hull_meV_per_atom": 0, "magnetic_order": "none"}, "notes_on_the_results": {"notes": ["VASP then ran DD-RSH-CAM on five of the defect's structures and on the perfect cell, with the atoms held. Those are the states that were stable in r²SCAN or might become so, and the hybrid hasn't tested any other charge. The valence-band top is the perfect cell's highest level, moved by r²SCAN's step from its k-point to the true top, and the gap of 9.1 eV is DD-RSH-CAM's by our DFT code. DD-RSH-CAM's share of exact exchange falls from 100% at short range to 37% at long range, which is the inverse of the crystal's electronic permittivity, and is half way between at 0.3 Å.", "As the Fermi level rises through the gap, the defect's charge goes from +2 to +1, then 0, then −1, then −2. (+2/+1) lies 1.91 eV above the valence-band top and 7.21 eV below the conduction-band bottom. (+1/0) lies 3.03 eV above the valence-band top and 6.09 eV below the conduction-band bottom. (0/−1) lies 4.92 eV above the valence-band top and 4.20 eV below the conduction-band bottom. (−1/−2) lies 5.41 eV above the valence-band top and 3.71 eV below the conduction-band bottom.", "Counting from the valence-band top, the study from r²SCAN's energies, in HSE06's gap of 6.7 eV, has (+2/+1) at 0.41 eV; (+1/0) at 1.23 eV; (0/−1) at 3.12 eV; (−1/−2) at 3.59 eV. That puts (+2/+1) 6.30 eV, (+1/0) 5.48 eV, (0/−1) 3.59 eV and (−1/−2) 3.11 eV below HSE06's conduction-band bottom.", "At a charge of −2, it has 2 Si at 1.77 Å and 1 Ca at 2.34 Å. At a charge of −1, with one unpaired electron and 80% of the atoms' spin on one O, it has 2 O at 2.24 to 2.71 Å, 3 Ca at 2.31 to 2.44 Å and 1 Si at 2.68 Å, and one O atom has moved 0.8 Å away from it. At a charge of 0, it has 1 O at 1.53 Å. At a charge of +1, with one unpaired electron and 76% of the atoms' spin on one O, it has 1 O at 1.39 Å. At a charge of +2, it has 2 O at 1.49 Å, and 3 O atoms have moved 0.6 to 0.8 Å off their sites.", "At a charge of +1, DD-RSH-CAM leaves a force of 2.8 eV/Å, net of any in the perfect cell, on an atom, so that state might gain up to some tenths of an eV by relaxing.", "In the study in r²SCAN, the last hole at a charge of +2 and +1 is bound hardly more deeply, if at all, than one that traps itself in the perfect crystal, which gains 1.19 eV with its self-interaction avoided. So it may belong or pass to the host, and those charges may not be stable. In our tests on nine oxides of Zn, Cd or main-group metals, DD-RSH-CAM's gap was always wider than the measured one, by 0.7 eV on average. So this gap may be too wide, and levels may lie nearer one edge or both than is given."]}, "run_times": {"this_property": ["Our DFT code, r²SCAN DFPT permittivity and Born charges with their ground state (60 atoms, 18 k-points, further k-points of its own for the field's response): 50 s on 16 vCPUs (AMD EPYC).", "Our DFT code, RPA@r²SCAN dielectric matrix at one q-point with its ground state (60 atoms, 2 k-points, 3,315 empty bands, 100 eV screening cutoff): 8.2 min on 16 vCPUs (AMD EPYC).", "Our DFT code, DD-RSH-CAM single point (60 atoms, 8 k-points): 3.6 min on 32 vCPUs (AMD EPYC).", "Our DFT code, DD-RSH-CAM's screened stand-in single point with band energies (60 atoms, 8 k-points, bands at 1 k-point): 3.6 min on 32 vCPUs (AMD EPYC).", "Our DFT code, r²SCAN single point (60 atoms, 18 k-points): 12 s on 16 vCPUs (AMD EPYC).", "Our DFT code, HSE06 single point with band energies (60 atoms, 8 k-points, bands at 1 k-point): 2.9 min on 32 vCPUs (AMD EPYC).", "Our DFT code, r²SCAN single point with band energies (60 atoms, 24 k-points, bands at 4 k-points): 21 s on 16 vCPUs (AMD EPYC).", "Our DFT code, r²SCAN DFPT Γ-point phonons, permittivity and Born charges with their ground state (60 atoms, 18 k-points, further k-points of its own for the field's response): 5.3 min on 16 vCPUs (AMD EPYC).", "pydefect, finite-size charge corrections, 20 runs: 2 to 4 s each on 4 vCPUs, summing to 55 s.", "Its runs, timed or not, include those on the perfect crystal, and the semilocal search for the defect's structures."]}}